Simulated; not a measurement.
{"formula": "ScCuGe", "space_group": "Pnma", "property": "Bader charges", "method": {"name": "r²SCAN, with Bader's analysis of the density", "program": "our DFT code", "known_error": "In our tests on over 100 crystals, our DFT code's and VASP's mean charges of an element differed by 0.01 e in the median, and by about 0.3 e at most, in perchlorates, where our DFT code's match a calculation with all the electrons."}, "notes": ["A Bader charge is not an oxidation state: in a salt it's usually smaller, and in an alloy it also counts how the atoms share the space.", "Our own script averages the atoms' charges, and gives any maximum of the density on a bond between two like atoms of a non-metal or metalloid to those atoms.", "Electrons between the atoms, as in an electride, count as an atom's unless the density has a maximum there."], "caution": "The crystal's structure or ground state is in some doubt; see the notes after the results.", "values": {"mean_charges_e": {"Sc": 1.56, "Cu": -0.33, "Ge": -1.23}, "mean_basin_volumes_Å3": {"Sc": 11.3, "Cu": 15.0, "Ge": 22.4}}, "structure": {"cell": {"a": 6.634, "b": 3.988, "c": 7.354}, "sites": [["Sc", "4c", 0.0141, 0.25, 0.1943], ["Cu", "4c", 0.1471, 0.25, 0.5633], ["Ge", "4c", 0.2626, 0.25, 0.8875]], "relaxed_in": "r²SCAN", "starting_structure": "a calculated one from the Open Quantum Materials Database"}, "ground_state": {"method": "r²SCAN", "program": "our DFT code", "energy_above_hull_meV_per_atom": 14, "magnetic_order": "none"}, "notes_on_the_results": {"notes": ["The remaining notes are on the crystal's structure and ground state.", "The crystal lies 14 meV per atom above another structure of this formula, one built by analogy with a form of ScAuGe, in space group P6_3mc.", "Another structure of this formula, one from the Materials Project in space group P-62m, lies 13 meV per atom below the crystal."]}, "run_times": {"this_property": ["Our DFT code, r²SCAN single point with Bader charges (12 atoms, 450 k-points): 75 s on 4 vCPUs (Intel Xeon)."]}}